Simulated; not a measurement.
{"formula": "Mg2ZrRh4Sn", "space_group": "P4/mmm", "property": "orbital make-up of the electronic states", "method": {"name": "r²SCAN, with Löwdin's projections of the states", "program": "our DFT code", "known_error": "In our tests on 61 crystals, our DFT code and VASP agreed within 0.05 eV on a centre and 1 point on a share nine times in ten, but another choice of orbitals often changes a share by 10 to 60% of itself, and typically moves a centre by 0.1 eV, or by 0.3 for an early metal's d and 0.7 for a metal's p."}, "notes": ["Our DFT code projects the states on free atoms' orbitals, made orthogonal by Löwdin's method, and our own script averages over energy, so counts and shares are approximate.", "A shell's centre is the mean energy of the middle 80% of its filled states, over all its element's atoms, and its marks are the means around their 10% and 90% points. Its count includes its share of the bonds, so a formally empty shell has one too.", "Energies are from the Fermi level, and states are counted down to −12 eV, or −17 for Zr 4d, Sn 5s and Sn 5p. A shell may have gaps between its marks, so its centre is a mean and needn't be a level. Weight in a distant band can pull a mark far out, and the centre too.", "Densities of states are of both spins, and are converged to about 5%, except beside narrow peaks and in dips. Those at the Fermi level are averaged over about 0.1 eV, so beside a steep edge they take in its tail.", "The rest of the states lies in shells that aren't named, such as most elements' outer s, or in no orbital, as between the atoms. Most metals' empty p shells aren't projected on, so their neighbours' counts and shares take in part of that weight.", "These states are calculated without spin–orbit coupling, which would split Sn 5p."], "structure": {"cell": {"a": 4.425, "c": 6.455}, "sites": [["Mg", "1a", 0, 0, 0], ["Mg", "1d", 0.5, 0.5, 0.5], ["Zr", "1b", 0, 0, 0.5], ["Rh", "4i", 0, 0.5, 0.2474], ["Sn", "1c", 0.5, 0.5, 0]], "relaxed_in": "r²SCAN", "starting_structure": "a calculated one from the Open Quantum Materials Database"}, "values": {"filled_shells": {"Zr 4d": {"electrons_per_atom": 2.9, "centre_eV": -3.29, "lower_mark_eV": -4.8, "upper_mark_eV": -1.2}, "Rh 4d": {"electrons_per_atom": 8.6, "centre_eV": -2.9, "lower_mark_eV": -4.5, "upper_mark_eV": -1.6}, "Sn 5s": {"electrons_per_atom": 1.3, "centre_eV": -8.89, "lower_mark_eV": -9.8, "upper_mark_eV": -4.4}, "Sn 5p": {"electrons_per_atom": 3.0, "centre_eV": -4.26, "lower_mark_eV": -6.1, "upper_mark_eV": -1.3}}, "states_at_the_fermi_level_per_eV_per_atom": 0.26, "mean_states_per_eV_per_atom_in_ranges_from_the_fermi_level": {"−1.5 to 0 eV": 0.32, "−0.3 to 0 eV": 0.2, "0 to 0.3 eV": 0.33, "0 to 1.5 eV": 0.5}, "shares_at_the_fermi_level_percent": {"Rh 4d": 55, "Sn 5p": 13, "Zr 4d": 13, "Sn 5s": 1, "the rest": 18}, "states_at_the_fermi_level_per_eV_per_atom_of_its_element": {"Zr 4d": 0.26, "Rh 4d": 0.28, "Sn 5s": 0.023, "Sn 5p": 0.28}}, "ground_state": {"method": "r²SCAN", "program": "our DFT code", "energy_above_hull_meV_per_atom": 0, "magnetic_order": "none"}, "notes_on_the_results": {"notes": ["Within 1.5 eV of the Fermi level the density of states, per eV and atom and averaged over about 0.1 eV, is highest (0.85) at the lower end of that range. Within 1.5 eV of the Fermi level it is lowest (0.18) at −0.25 eV."]}, "run_times": {"this_property": ["Our DFT code, r²SCAN single point with density of states (8 atoms, 384 k-points, 2,250-point k-mesh for the density of states): 39 s on 4 vCPUs (AMD EPYC)."]}}